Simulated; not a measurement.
{"formula": "Ba6P2O", "space_group": "P2_1/c", "property": "band gap", "method": {"name": "HSE06, without phonons or spin–orbit coupling", "program": "dft", "known_error": "In our tests HSE06 and r²SCAN disagreed on which magnets are half-metals, as on Co₂MnSi and Co₂FeSi, and we have no test of one spin's gap against measurement."}, "notes": ["HSE06 exaggerates a metal's splitting of the spins, and can make a half-metal of one that really has no such gap, or no moments.", "The calculation keeps the crystal's symmetry, so it could miss a gap that needs orbitals or charges to order, or atoms to pair.", "The remaining notes are on the crystal's structure and ground state.", "r²SCAN+rVV10 can give a metal moments that are too large, or that the real one lacks, and can choose the wrong order."], "caution": "Some of these results are doubtful; see the notes after them.", "structure": {"cell": {"a": 7.218, "b": 8.489, "c": 12.725, "beta": 125.48}, "sites": [["Ba", "4e", 0.0858, 0.1939, 0.4414], ["Ba", "4e", 0.2581, 0.653, 0.4408], ["Ba", "4e", 0.3725, 0.0267, 0.2443], ["P", "4e", 0.1795, 0.1239, 0.7462], ["O", "2a", 0, 0, 0]], "relaxed_in": "r²SCAN+rVV10", "starting_structure": "a calculated one from the Alexandria database"}, "values": {"band_gap_eV": 0.0, "gap_of_one_spin_eV": 0.85}, "ground_state": {"method": "r²SCAN+rVV10", "program": "dft", "energy_above_hull_meV_per_atom": 65, "band_gap_eV": 0.0, "magnetic_order": "ferromagnetic", "kind_of_order_is_decided_in_this_method": false}, "notes_on_the_results": {"notes": ["It is a half-metal in HSE06: the minority spin has a gap of 0.85 eV, with the Fermi level about 0.6 eV above the gap's lower edge.", "In r²SCAN+rVV10 it isn't a half-metal.", "HSE06's run for the gap ends with other moments than the ground state's: the net moment per formula unit goes from 3.74 to 2.00 μB.", "The remaining notes are on the crystal's structure and ground state.", "The magnetic order is undecided, since the runs disagree on how the lowest states rank."]}, "run_times": {"this_property": ["HSE06 single point with band energies (18 atoms, 24 k-points, bands at 9 k-points, spin-polarised): 2.6 min on 32 vCPUs (Intel Xeon)."]}}